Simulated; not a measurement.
{"formula": "MnV2O6", "space_group": "C2/m", "property": "magnetic ground state among collinear orders", "method": {"name": "r²SCAN+U (U = 1.7 eV on Mn and 1 eV on V)", "program": "dft", "known_error": "On oxides and halides with a U in our tests, it told rightly whether a magnet has a net moment or is an antiferromagnet in 158 of 184, missed measured ordered moments by 0.3 μB on average, and gave an order to 10 of 11 that really have none. Its competing phases and elements may have used any of our builds. Put on one zero, their energies agreed within 0.13 meV per atom in nine of ten, but about one magnetic run in fifty ended in another state."}, "notes": ["The moments are spins alone, and a site's is that within a sphere whose radius is about 0.4 of its atom's shortest bond.", "In our tests on oxides of divalent Mn or Ni, the gap in r²SCAN with a U was mostly too narrow, by up to 1.8 eV."], "caution": "Some of these results are doubtful; see the notes after them.", "structure": {"cell": {"a": 9.741, "b": 3.544, "c": 6.939, "beta": 101.26}, "sites": [["Mn", "2a", 0, 0, 0], ["V", "4i", 0.2417, 0, 0.6833], ["O", "4i", 0.0914, 0, 0.7549], ["O", "4i", 0.2379, 0, 0.392], ["O", "4i", 0.3721, 0, 0.8828]], "relaxed_in": "r²SCAN+U (U = 1.7 eV on Mn and 1 eV on V)", "starting_structure": "a calculated one from the Materials Project"}, "values": {"magnetic_order": "ferromagnetic", "kind_of_order_is_decided_in_this_method": false, "net_moment_μB_per_formula_unit": 5.0, "magnetisation_T": 0.5, "site_moments_μB": {"Mn": 4.1, "V": 0.13}, "list_of_orders": [{"order": "parallel spins", "energy_meV_per_magnetic_atom": 0}, {"order": "spins opposed in none of the Mn–Mn pairs at 3.54 Å, none at 5.18 Å and all at 6.94 Å", "energy_meV_per_magnetic_atom": 0.2}, {"order": "spins opposed in none of the Mn–Mn pairs at 3.54 Å, half at 5.18 Å and all at 6.94 Å", "energy_meV_per_magnetic_atom": 2.8}, {"order": "spins opposed in none of the Mn–Mn pairs at 3.54 Å, all at 5.18 Å and all at 6.94 Å", "energy_meV_per_magnetic_atom": 5.4}, {"order": "spins opposed in all of the Mn–Mn pairs at 3.54 Å, half at 5.18 Å and none at 6.94 Å", "energy_meV_per_magnetic_atom": 18.2}]}, "measured": ["The measured magnetic order of its Mn atoms is antiferromagnetic, down to 5 K, by magnetisation measurements, on a polycrystal (Hsu et al., Crystals, 2025).", "A real order can be non-collinear, or repeat over a longer distance than any of the few arrangements that are calculated."], "ground_state": {"method": "r²SCAN+U", "program": "dft", "energy_above_hull_meV_per_atom": 0}, "notes_on_the_results": {"notes": ["By their coarse meshes of k-points, the list's energies can be several meV off.", "The magnetic order is undecided, since the lowest states are too close to rank with confidence. One of them has opposed spins and no net moment, and the values are for another.", "This is the lowest state found from eight collinear starts. The list's distances and energies, per Mn, are from rougher runs with fewer k-points, on the structure relaxed from parallel spins. With the full k-points, and relaxed only where that promised a gain, the best other state lies 0.2 meV per Mn higher. The gap depends on the order: in r²SCAN+U and on the same k-points, another state, with opposed spins and no net moment, has a gap that is 0.11 eV wider. The list leaves out further states, from +6.0 up."]}}